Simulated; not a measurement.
{"formula": "BiRuO4", "space_group": "C2/c", "property": "magnetic ground state among collinear orders", "method": {"name": "r²SCAN", "program": "dft", "known_error": "On insulators without a U in our tests, it told rightly whether a magnet has a net moment or is an antiferromagnet in 124 of 135, missed measured ordered moments by 0.4 μB on average, and gave an order to 9 of 22 that really have none. Its competing phases and elements may have used one too. Put on one zero, their energies agreed within 0.13 meV per atom in nine of ten, but about one magnetic run in fifty ended in another state."}, "notes": ["The moments are spins alone, and a site's is that within a sphere whose radius is about 0.4 of its atom's shortest bond. That holds only a third to three quarters of a 4d or 5d ion's spin.", "A label such as O1 counts that element's sites, in the structure's order.", "The values with spin–orbit coupling rest on a further run, with no atom moved and the spins started along c. All the others leave it out.", "The magnetic orders were compared without spin–orbit coupling, which is strong on Ru, and can change which is lowest."], "caution": "Some of these results are doubtful; see the notes after them.", "structure": {"cell": {"a": 11.837, "b": 4.838, "c": 5.386, "beta": 105.18}, "sites": [["Bi", "4e", 0, 0.2546, 0.25], ["Ru", "4c", 0.25, 0.25, 0], ["O", "8f", 0.0964, 0.4055, 0.9605], ["O", "8f", 0.1914, 0.0446, 0.6802]], "relaxed_in": "r²SCAN", "starting_structure": "a calculated one from the Open Quantum Materials Database"}, "values": {"magnetic_order": "antiferromagnetic", "kind_of_order_is_decided_in_this_method": true, "net_moment_μB_per_formula_unit": 0.0, "site_moments_μB": {"Ru": [1.35, -1.35], "O1": [0.1, -0.1]}, "with_spin_orbit": {"sizes_of_spin_moments_μB": {"Ru": 1.33}}, "without_it_on_the_same_k_points": {"sizes_of_spin_moments_μB": {"Ru": 1.35}}, "list_of_orders": [{"order": "the ground state's order (spins opposed in all of the Ru–Ru pairs at 3.64 Å, none at 4.85 Å and all at 5.84 Å)", "energy_meV_per_magnetic_atom": -169}, {"order": "spins opposed in all of the Ru–Ru pairs at 3.64 Å, none at 4.85 Å and none at 5.84 Å", "energy_meV_per_magnetic_atom": -147}, {"order": "spins opposed in half of the Ru–Ru pairs at 3.64 Å, all at 4.85 Å and none at 5.84 Å", "energy_meV_per_magnetic_atom": -117}, {"order": "spins opposed in half of the Ru–Ru pairs at 3.64 Å, none at 4.85 Å and half at 5.84 Å", "energy_meV_per_magnetic_atom": -114}, {"order": "parallel spins", "energy_meV_per_magnetic_atom": 0}]}, "ground_state": {"method": "r²SCAN", "program": "dft", "energy_above_hull_meV_per_atom": 0}, "notes_on_the_results": {"notes": ["By their coarse meshes of k-points, the list's energies can be several meV off.", "Spins are opposed in all of the Ru–Ru pairs at 3.62 Å and in none at 4.84 Å. The spins form alternating (001) layers, 2.6 Å apart.", "This is the lowest state found from ten collinear starts. The list's distances and energies, per Ru, are from rougher runs with fewer k-points, on the structure relaxed from parallel spins. With the two compared states relaxed and with the full k-points, this state lies 177 meV per Ru below parallel spins. The list leaves out further states, from −112 up. In the list, the states at −117 and 0 are metals.", "Without a U, the gap in r²SCAN of a compound with moments on an open d shell can be several times too narrow."]}}